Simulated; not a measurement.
{"formula": "BaPdPtIn2", "space_group": "P4/nmm", "property": "electric field gradients and quadrupole couplings", "method": {"name": "r²SCAN", "program": "our DFT code", "known_error": "These runs use's own PAW data, which differ from the ground state's."}, "notes": ["The gradients are for atoms at rest. Vzz is the tensor's principal value of largest size. A coupling is the size of eQVzz/h, for the isotope's tabulated quadrupole moment Q (Stone, IAEA, INDC(NDS)-0833, 2021). A site's number counts its element's sites in the structure's order.", "Spin–orbit coupling is left out, which can move the gradients at and beside Pt and In. In our tests it moved some heavy elements' by next to nothing, and Bi's in Bi₂Se₃ by over half.", "We haven't compared a gradient at Pt with measurement, so the known error doesn't cover it."], "caution": "Some of these results are doubtful; see the notes after them.", "structure": {"origin_choice": 2, "cell": {"a": 4.813, "c": 10.614}, "sites": [["Ba", "2c", 0.25, 0.25, 0.2398], ["Pd", "2a", 0.75, 0.25, 0], ["Pt", "2c", 0.25, 0.25, 0.627], ["In", "2b", 0.75, 0.25, 0.5], ["In", "2c", 0.25, 0.25, 0.8828]], "relaxed_in": "r²SCAN", "starting_structure": "a calculated one from the Open Quantum Materials Database"}, "values": {"sites": {"Ba": {"Vzz_1e21_V_per_m2": 0.7, "asymmetry": 0.0, "isotope": "137Ba", "quadrupole_coupling_size_MHz": 4.01, "highest_NQR_line_MHz": 2.0}, "Pd": {"Vzz_1e21_V_per_m2": 8.27, "asymmetry": 0.0, "isotope": "105Pd", "quadrupole_coupling_size_MHz": 132, "highest_NQR_line_MHz": 39.6}, "Pt": {"Vzz_1e21_V_per_m2": -7.35, "asymmetry": 0.0, "Vzz_axis": "along c (towards a neighbouring In)"}, "In1": {"Vzz_1e21_V_per_m2": 3.26, "asymmetry": 0.0, "isotope": "115In", "quadrupole_coupling_size_MHz": 60.9, "highest_NQR_line_MHz": 10.2}, "In2": {"Vzz_1e21_V_per_m2": -6.05, "asymmetry": 0.0, "isotope": "115In", "quadrupole_coupling_size_MHz": 113, "highest_NQR_line_MHz": 18.8}}}, "ground_state": {"method": "r²SCAN", "program": "our DFT code", "energy_above_hull_meV_per_atom": 0, "magnetic_order": "none"}, "notes_on_the_results": {"notes": ["By Löwdin's projections in our DFT code, Pt's d orbitals hold 9.14 electrons, and dxy + dx²−y² − (dxz + dyz)/2 − dz² is −0.01, with z along the axis of Vzz. These counts move charge from anions to cations, so they compare only between sites with like neighbours, and to about 0.03 electron. A positive imbalance makes Vzz more positive, but uneven p orbitals, which aren't counted, often outweigh it.", "The gradient at Pd and Pt is what is left of large parts that cancel. In our repeats of gradients over 0.3 × 10²¹ V/m² that passed our other checks, our DFT code's and VASP's sizes differed by over a quarter at 3 of 36 sites of Pd.", "At Ba, Pd, In1 and In2, a coarser mesh of k-points may change the gradient by up to a quarter, or by 0.04 × 10²¹ V/m² where it is small."]}, "run_times": {"this_property": ["Our DFT code, r²SCAN single point with electric field gradients (10 atoms, 1,620 k-points): 1.9 min on 4 vCPUs (Intel Xeon).", "Our DFT code, r²SCAN single point with electric field gradients on a coarser k-mesh as a check (10 atoms, 768 k-points): 28 s on 4 vCPUs (Intel Xeon).", "Our DFT code, r²SCAN single point (10 atoms, 384 k-points): 35 s on 4 vCPUs (AMD EPYC).", "Together these used 12 vCPU-minutes."]}}